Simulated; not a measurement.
{"series": "Ions by the loss of H from MH2(NCO), in the gas", "what_changes": "the central atom, M", "about": "These values are gathered from the members' own records, and the series may have further members that aren't given here. A pair of members is compared in the methods that have both. The methods disagree on it if two put it in opposite orders, each by more than any stated margin, and it's otherwise too close to tell if one is within that margin. Signs are counted likewise. A percentage is null where the mean size is within the margin. Agreement between methods doesn't show that they're right.", "quantities": [{"quantity": "the threshold at 0 K of dissociative attachment, with the electron on what is lost, in eV", "methods_and_checks": ["A threshold is the least energy that an electron has to bring for the parts at rest, with no barrier or resonance calculated, and a negative one means that the step gives out energy. Single points in PySCF, in a triple-zeta basis with diffuse functions (quadruple zeta for CCSD(T)), on ωB97X-D3(BJ) structures, with a shared spin–orbit shift and, unless the value is vertical, zero-point energy. A member may never have been made. Each ion has the lowest form that any start reached. Other isomers weren't searched for, and may lie lower. Thresholds of attachment aren't checked against measurements."], "members": [{"member": "e⁻ + BH2(NCO) → BH(NCO) + H⁻", "ωB97M-V": 3.63, "PBE0-D3(BJ)": 3.58, "r²SCAN-D4": 3.43, "B2GP-PLYP-D3(BJ)": 3.79, "CCSD(T)": 3.65}, {"member": "e⁻ + AlH2(NCO) → AlH(NCO) + H⁻", "ωB97M-V": 2.89, "PBE0-D3(BJ)": 2.8, "r²SCAN-D4": 2.73, "B2GP-PLYP-D3(BJ)": 3.01, "CCSD(T)": 2.89}, {"member": "e⁻ + SiH2(NCO) → SiH(NCO) + H⁻", "ωB97M-V": 1.64, "PBE0-D3(BJ)": 2.02, "r²SCAN-D4": 2.08, "B2GP-PLYP-D3(BJ)": 2.03, "CCSD(T)": 1.79}, {"member": "e⁻ + PH2(NCO) → PH(NCO) + H⁻", "ωB97M-V": 2.48, "PBE0-D3(BJ)": 2.5, "r²SCAN-D4": 2.39, "B2GP-PLYP-D3(BJ)": 2.63, "CCSD(T)": 2.52}, {"member": "e⁻ + AsH2(NCO) → AsH(NCO) + H⁻", "ωB97M-V": 2.14, "PBE0-D3(BJ)": 2.24, "r²SCAN-D4": 2.15, "B2GP-PLYP-D3(BJ)": 2.33, "CCSD(T)": 2.22}, {"member": "e⁻ + SbH2(NCO) → SbH(NCO) + H⁻", "ωB97M-V": 1.92, "PBE0-D3(BJ)": 2.02, "r²SCAN-D4": 1.94, "B2GP-PLYP-D3(BJ)": 2.11, "CCSD(T)": 1.99}], "agreement": {"margin": 0.05, "all methods": {"on_each_member's_sign": {"agree": 6, "disagree": 0}, "on_each_pair's_order": {"agree": 14, "disagree": 1}}, "PBE0-D3(BJ) against ωB97M-V": {"on_each_member's_sign": {"agree": 6, "disagree": 0}, "on_each_pair's_order": {"agree": 14, "disagree": 0, "too_close_to_tell": 1}, "mean_difference": 0.0767, "mean_absolute_difference_as_percent_of_the_mean_size": 5.0, "mean_absolute_difference_in_changes_between_members_as_percent_of_their_mean_size": 21.8}, "r²SCAN-D4 against ωB97M-V": {"on_each_member's_sign": {"agree": 6, "disagree": 0}, "on_each_pair's_order": {"agree": 14, "disagree": 1}, "mean_difference": 0.00333, "mean_absolute_difference_as_percent_of_the_mean_size": 6.3, "mean_absolute_difference_in_changes_between_members_as_percent_of_their_mean_size": 29.1}, "B2GP-PLYP-D3(BJ) against ωB97M-V": {"on_each_member's_sign": {"agree": 6, "disagree": 0}, "on_each_pair's_order": {"agree": 15, "disagree": 0}, "mean_difference": 0.2, "mean_absolute_difference_as_percent_of_the_mean_size": 8.2, "mean_absolute_difference_in_changes_between_members_as_percent_of_their_mean_size": 11.4}, "CCSD(T) against ωB97M-V": {"on_each_member's_sign": {"agree": 6, "disagree": 0}, "on_each_pair's_order": {"agree": 15, "disagree": 0}, "mean_difference": 0.06, "mean_absolute_difference_as_percent_of_the_mean_size": 2.4, "mean_absolute_difference_in_changes_between_members_as_percent_of_their_mean_size": 7.3}}}, {"quantity": "the threshold at 0 K of dissociative ionisation, in eV", "methods_and_checks": ["A threshold is the least energy that an electron has to bring for the parts at rest, with no barrier or resonance calculated, and a negative one means that the step gives out energy. Single points in PySCF, in a triple-zeta basis with diffuse functions (quadruple zeta for CCSD(T)), on ωB97X-D3(BJ) structures, with a shared spin–orbit shift and, unless the value is vertical, zero-point energy. A member may never have been made. Each ion has the lowest form that any start reached. Other isomers weren't searched for, and may lie lower. The check that follows covers only the members that are marked as within it. On 16 measured thresholds of dissociative ionisation (of halomethanes, three hydrides and three carbonyls), ωB97M-V is off by a mean of 0.25 eV (2.1%), which passes the limit of 3% that was set beforehand, as do its trends."], "members": [{"member": "e⁻ + BH2(NCO) → BH(NCO)⁺ + H + 2 e⁻", "ωB97M-V": 11.23, "PBE0-D3(BJ)": 11.28, "r²SCAN-D4": 11.32, "B2GP-PLYP-D3(BJ)": 11.22, "CCSD(T)": 11.32}, {"member": "e⁻ + AlH2(NCO) → AlH(NCO)⁺ + H + 2 e⁻", "ωB97M-V": 10.81, "PBE0-D3(BJ)": 10.78, "r²SCAN-D4": 10.86, "B2GP-PLYP-D3(BJ)": 10.77, "CCSD(T)": 10.89}, {"member": "e⁻ + SiH2(NCO) → SiH(NCO)⁺ + H + 2 e⁻", "ωB97M-V": 11.19, "PBE0-D3(BJ)": 11.28, "r²SCAN-D4": 11.33, "B2GP-PLYP-D3(BJ)": 11.22, "CCSD(T)": 11.36}, {"member": "e⁻ + PH2(NCO) → PH(NCO)⁺ + H + 2 e⁻", "ωB97M-V": 11.67, "PBE0-D3(BJ)": 11.77, "r²SCAN-D4": 11.81, "B2GP-PLYP-D3(BJ)": 11.68, "CCSD(T)": 11.75}, {"member": "e⁻ + AsH2(NCO) → AsH(NCO)⁺ + H + 2 e⁻", "ωB97M-V": 11.41, "PBE0-D3(BJ)": 11.44, "r²SCAN-D4": 11.49, "B2GP-PLYP-D3(BJ)": 11.36, "CCSD(T)": 11.46}, {"member": "e⁻ + SbH2(NCO) → SbH(NCO)⁺ + H + 2 e⁻", "ωB97M-V": 10.95, "PBE0-D3(BJ)": 10.9, "r²SCAN-D4": 10.95, "B2GP-PLYP-D3(BJ)": 10.84, "CCSD(T)": 10.94}], "agreement": {"margin": 0.05, "all methods": {"on_each_member's_sign": {"agree": 6, "disagree": 0}, "on_each_pair's_order": {"agree": 13, "disagree": 0, "too_close_to_tell": 2}}, "PBE0-D3(BJ) against ωB97M-V": {"on_each_member's_sign": {"agree": 6, "disagree": 0}, "on_each_pair's_order": {"agree": 14, "disagree": 0, "too_close_to_tell": 1}, "mean_difference": 0.0317, "mean_absolute_difference_as_percent_of_the_mean_size": 0.5, "mean_absolute_difference_in_changes_between_members_as_percent_of_their_mean_size": 19.8}, "r²SCAN-D4 against ωB97M-V": {"on_each_member's_sign": {"agree": 6, "disagree": 0}, "on_each_pair's_order": {"agree": 14, "disagree": 0, "too_close_to_tell": 1}, "mean_difference": 0.0833, "mean_absolute_difference_as_percent_of_the_mean_size": 0.7, "mean_absolute_difference_in_changes_between_members_as_percent_of_their_mean_size": 17.1}, "B2GP-PLYP-D3(BJ) against ωB97M-V": {"on_each_member's_sign": {"agree": 6, "disagree": 0}, "on_each_pair's_order": {"agree": 14, "disagree": 0, "too_close_to_tell": 1}, "mean_difference": -0.0283, "mean_absolute_difference_as_percent_of_the_mean_size": 0.4, "mean_absolute_difference_in_changes_between_members_as_percent_of_their_mean_size": 15.9}, "CCSD(T) against ωB97M-V": {"on_each_member's_sign": {"agree": 6, "disagree": 0}, "on_each_pair's_order": {"agree": 13, "disagree": 0, "too_close_to_tell": 2}, "mean_difference": 0.0767, "mean_absolute_difference_as_percent_of_the_mean_size": 0.7, "mean_absolute_difference_in_changes_between_members_as_percent_of_their_mean_size": 17.8}}}, {"quantity": "the threshold at 0 K of dissociative attachment, with the electron on what remains, in eV", "methods_and_checks": ["A threshold is the least energy that an electron has to bring for the parts at rest, with no barrier or resonance calculated, and a negative one means that the step gives out energy. Single points in PySCF, in a triple-zeta basis with diffuse functions (quadruple zeta for CCSD(T)), on ωB97X-D3(BJ) structures, with a shared spin–orbit shift and, unless the value is vertical, zero-point energy. A member may never have been made. Each ion has the lowest form that any start reached. Other isomers weren't searched for, and may lie lower. Thresholds of attachment aren't checked against measurements."], "members": [{"member": "e⁻ + BH2(NCO) → BH(NCO)⁻ + H", "note": "The methods disagree on the spin of BH(NCO)⁻: the triplet is lower in r²SCAN-D4, by up to 0.12 eV. The relaxed BH(NCO)⁻ is taken as the singlet in every method.", "ωB97M-V": 3.73, "PBE0-D3(BJ)": 3.67, "r²SCAN-D4": 3.69, "B2GP-PLYP-D3(BJ)": 3.77, "CCSD(T)": 3.65}, {"member": "e⁻ + AlH2(NCO) → AlH(NCO)⁻ + H", "ωB97M-V": 1.97, "PBE0-D3(BJ)": 1.85, "r²SCAN-D4": 1.98, "B2GP-PLYP-D3(BJ)": 1.99, "CCSD(T)": 1.91}, {"member": "e⁻ + SiH2(NCO) → SiH(NCO)⁻ + H", "ωB97M-V": 1.31, "PBE0-D3(BJ)": 1.28, "r²SCAN-D4": 1.36, "B2GP-PLYP-D3(BJ)": 1.36, "CCSD(T)": 1.29}, {"member": "e⁻ + PH2(NCO) → PH(NCO)⁻ + H", "ωB97M-V": 1.69, "PBE0-D3(BJ)": 1.63, "r²SCAN-D4": 1.67, "B2GP-PLYP-D3(BJ)": 1.65, "CCSD(T)": 1.64}, {"member": "e⁻ + AsH2(NCO) → AsH(NCO)⁻ + H", "ωB97M-V": 1.25, "PBE0-D3(BJ)": 1.24, "r²SCAN-D4": 1.3, "B2GP-PLYP-D3(BJ)": 1.23, "CCSD(T)": 1.23}, {"member": "e⁻ + SbH2(NCO) → SbH(NCO)⁻ + H", "ωB97M-V": 0.89, "PBE0-D3(BJ)": 0.89, "r²SCAN-D4": 0.96, "B2GP-PLYP-D3(BJ)": 0.88, "CCSD(T)": 0.87}], "agreement": {"margin": 0.05, "all methods": {"on_each_member's_sign": {"agree": 6, "disagree": 0}, "on_each_pair's_order": {"agree": 14, "disagree": 0, "too_close_to_tell": 1}}, "PBE0-D3(BJ) against ωB97M-V": {"on_each_member's_sign": {"agree": 6, "disagree": 0}, "on_each_pair's_order": {"agree": 14, "disagree": 0, "too_close_to_tell": 1}, "mean_difference": -0.0467, "mean_absolute_difference_as_percent_of_the_mean_size": 2.6, "mean_absolute_difference_in_changes_between_members_as_percent_of_their_mean_size": 4.7}, "r²SCAN-D4 against ωB97M-V": {"on_each_member's_sign": {"agree": 6, "disagree": 0}, "on_each_pair's_order": {"agree": 15, "disagree": 0}, "mean_difference": 0.02, "mean_absolute_difference_as_percent_of_the_mean_size": 2.2, "mean_absolute_difference_in_changes_between_members_as_percent_of_their_mean_size": 4.8}, "B2GP-PLYP-D3(BJ) against ωB97M-V": {"on_each_member's_sign": {"agree": 6, "disagree": 0}, "on_each_pair's_order": {"agree": 15, "disagree": 0}, "mean_difference": 0.00667, "mean_absolute_difference_as_percent_of_the_mean_size": 1.7, "mean_absolute_difference_in_changes_between_members_as_percent_of_their_mean_size": 3.9}, "CCSD(T) against ωB97M-V": {"on_each_member's_sign": {"agree": 6, "disagree": 0}, "on_each_pair's_order": {"agree": 15, "disagree": 0}, "mean_difference": -0.0417, "mean_absolute_difference_as_percent_of_the_mean_size": 2.3, "mean_absolute_difference_in_changes_between_members_as_percent_of_their_mean_size": 2.7}}}]}